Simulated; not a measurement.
{"series": "V through openings in monolayer 1H-NbS₂", "what_changes": "the opening", "about": "These values are gathered from the members' own records, and the series may have further members that aren't given here. A pair of members is compared in the methods that have both. The methods disagree on it if two put it in opposite orders, each by more than any stated margin, and it's otherwise too close to tell if one is within that margin. Signs are counted likewise. A percentage is null where the mean size is within the margin. Agreement between methods doesn't show that they're right.", "quantities": [{"quantity": "the barrier for one neutral atom to pass through, from where it lands on the upper face (0 where it falls into the opening; a low one can hide a deep trap, as it leaves out the energy to get away), in eV", "methods_and_checks": ["Plane-wave PAW DFT in our DFT code, on a neutral, free-standing sheet. r²SCAN+rVV10 (in TaS₂ and NbS₂, rev-vdW-DF2) relaxed the minima and paths, which the learned potential PET-MAD-S 1.6 proposed, and the other functionals are single points at its structures. The barriers are unchecked, as we found no measured one for a metal's passage through a known opening. Against related measurements, mostly on supported sheets or bulk crystals, r²SCAN+rVV10 missed two of our marks. Taking a top under the free atom's energy plus 0.3 eV as passable, it gave 4 of 5 reported outcomes (3 of them inferred with DFT's help), but not the only one that was blocked, Au at bilayer silica. For K on graphene it gave a binding 46% (0.46 eV) stronger, and a height just over 7% lower, than those on graphite, against marks of 25% and 7%. It met our marks on 6 bond lengths in graphene's holes (1.2% off on average; 4 are EXAFS fits of N-doped carbon powders) and on adatoms' sites and magnetism (5 of 6 right, but not Co's site). The search can miss a lower path or minimum. A second one, with other random starts and twice the effort, moved 5 of 58 random cases' barriers by over 0.1 eV: one down by 0.4 eV (53%), and four up by 8 to 14%. Another learned potential led DFT to a barrier over 0.1 eV lower in 2 of 27 (by 4 to 5%), and to such a deeper minimum in 1 of 28 (by 7% of its binding). Cells about twice as large moved 10 barriers by 0.05 eV on average (1.5% of their mean, but 45% of the smallest), and their binding energies by up to 7%, though the cases that depend most on the k-mesh weren't among them. In 4 cases VASP, on the same structures, differed by up to 0.02 eV in the barrier (at most 8%) and up to 0.13 eV in the binding energy (29% of that one)."], "members": [{"member": "no defect", "rev-vdW-DF2": 2.62, "r²SCAN+rVV10": 3.0, "RPBE": 2.65}, {"member": "one S vacancy in the upper face", "rev-vdW-DF2": 1.32, "r²SCAN+rVV10": 1.77, "RPBE": 1.24}, {"member": "two S vacancies, one in each face and as close as they can be", "rev-vdW-DF2": 1.83, "r²SCAN+rVV10": 2.4, "RPBE": 2.09}], "agreement": {"margin": 0.1, "all methods": {"on_each_member's_sign": {"agree": 3, "disagree": 0}, "on_each_pair's_order": {"agree": 3, "disagree": 0}}, "r²SCAN+rVV10 against rev-vdW-DF2": {"on_each_member's_sign": {"agree": 3, "disagree": 0}, "on_each_pair's_order": {"agree": 3, "disagree": 0}, "mean_difference": 0.467, "mean_absolute_difference_as_percent_of_the_mean_size": 24.3, "mean_absolute_difference_in_changes_between_members_as_percent_of_their_mean_size": 14.6}, "RPBE against rev-vdW-DF2": {"on_each_member's_sign": {"agree": 3, "disagree": 0}, "on_each_pair's_order": {"agree": 3, "disagree": 0}, "mean_difference": 0.07, "mean_absolute_difference_as_percent_of_the_mean_size": 6.4, "mean_absolute_difference_in_changes_between_members_as_percent_of_their_mean_size": 26.2}}}, {"quantity": "the atom's binding energy in the deepest minimum that was found at the opening with the sheet's atoms in their places, from the free atom (positive where it binds), in eV", "methods_and_checks": ["Plane-wave PAW DFT in our DFT code, on a neutral, free-standing sheet. r²SCAN+rVV10 (in TaS₂ and NbS₂, rev-vdW-DF2) relaxed the minima and paths, which the learned potential PET-MAD-S 1.6 proposed, and the other functionals are single points at its structures. The barriers are unchecked, as we found no measured one for a metal's passage through a known opening. Against related measurements, mostly on supported sheets or bulk crystals, r²SCAN+rVV10 missed two of our marks. Taking a top under the free atom's energy plus 0.3 eV as passable, it gave 4 of 5 reported outcomes (3 of them inferred with DFT's help), but not the only one that was blocked, Au at bilayer silica. For K on graphene it gave a binding 46% (0.46 eV) stronger, and a height just over 7% lower, than those on graphite, against marks of 25% and 7%. It met our marks on 6 bond lengths in graphene's holes (1.2% off on average; 4 are EXAFS fits of N-doped carbon powders) and on adatoms' sites and magnetism (5 of 6 right, but not Co's site). The search can miss a lower path or minimum. A second one, with other random starts and twice the effort, moved 5 of 58 random cases' barriers by over 0.1 eV: one down by 0.4 eV (53%), and four up by 8 to 14%. Another learned potential led DFT to a barrier over 0.1 eV lower in 2 of 27 (by 4 to 5%), and to such a deeper minimum in 1 of 28 (by 7% of its binding). Cells about twice as large moved 10 barriers by 0.05 eV on average (1.5% of their mean, but 45% of the smallest), and their binding energies by up to 7%, though the cases that depend most on the k-mesh weren't among them. In 4 cases VASP, on the same structures, differed by up to 0.02 eV in the barrier (at most 8%) and up to 0.13 eV in the binding energy (29% of that one)."], "members": [{"member": "no defect", "rev-vdW-DF2": 5.92, "r²SCAN+rVV10": 4.88, "RPBE": 5.07}, {"member": "one S vacancy in the upper face", "rev-vdW-DF2": 5.27, "r²SCAN+rVV10": 4.73, "RPBE": 4.55}, {"member": "two S vacancies, one in each face and as close as they can be", "note": "In rev-vdW-DF2 a minimum with an atom of the sheet out of its place lies 0.08 eV deeper. In rev-vdW-DF2 a minimum away from the opening lies 0.06 eV deeper. In its deepest minimum the guest has taken the site of one Nb, which it has pushed 1.7 Å away. That minimum still counts, as that atom keeps at least half of its bonds.", "rev-vdW-DF2": 5.34, "r²SCAN+rVV10": 4.76, "RPBE": 4.58}], "agreement": {"margin": 0.1, "all methods": {"on_each_member's_sign": {"agree": 3, "disagree": 0}, "on_each_pair's_order": {"agree": 2, "disagree": 0, "too_close_to_tell": 1}}, "r²SCAN+rVV10 against rev-vdW-DF2": {"on_each_member's_sign": {"agree": 3, "disagree": 0}, "on_each_pair's_order": {"agree": 2, "disagree": 0, "too_close_to_tell": 1}, "mean_difference": -0.72, "mean_absolute_difference_as_percent_of_the_mean_size": 13.1, "mean_absolute_difference_in_changes_between_members_as_percent_of_their_mean_size": 76.9}, "RPBE against rev-vdW-DF2": {"on_each_member's_sign": {"agree": 3, "disagree": 0}, "on_each_pair's_order": {"agree": 2, "disagree": 0, "too_close_to_tell": 1}, "mean_difference": -0.777, "mean_absolute_difference_as_percent_of_the_mean_size": 14.1, "mean_absolute_difference_in_changes_between_members_as_percent_of_their_mean_size": 20.0}}}]}